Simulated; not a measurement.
{"formula": "CsTiF4", "space_group": "P4/nmm", "property": "relaxed structure and formation energy", "method": {"name": "r²SCAN+U (U = 1.4 eV on Ti)", "program": "dft", "known_error": "On oxides and halides with a U in our tests, it missed measured formation enthalpies by 0.03 eV per atom and volumes by 1% on average. Its competing phases and elements may have used any of our builds. Put on one zero, their energies agreed within 0.13 meV per atom in nine of ten, but about one magnetic run in fifty ended in another state."}, "notes": ["A learned potential took the relaxation's first steps, and DFT finished it. No distortion of lower symmetry was looked for, except any that an order of spins or orbitals brings, so the crystal may be unstable against one.", "The hull is built from a list of measured and predicted phases of these elements, in the same method. Most of those were relaxed by a learned potential and then loosely by DFT, which in a few left the potential's cell as it was.", "The energies of the metals with a U, and of O₂, F₂ and Cl₂, each have a shift that is fitted to measured formation enthalpies.", "In our tests on fluorides of Cr and Co, the method favoured the metal's higher valence by about 0.2 eV per metal atom, which bears on the energy above the hull.", "A label such as Cs1 counts that element's sites, in the structure's order.", "The formation energy is relative to bcc Cs, Ti's fitted energy and F₂'s fitted energy.", "In our tests on five chlorides and bromides, the gap in r²SCAN with a U was up to 1.5 eV too narrow. We have tested no fluoride, whose gap may be several eV too narrow.", "r²SCAN+U can choose the wrong magnetic order, or give one to a crystal that really has none.", "A U can give moments to a compound with one d electron that really has none, as it does the metal SrVO₃, and VO₂, whose ions really pair."], "caution": "Some of these results are doubtful; see the notes after them.", "structure": {"origin_choice": 2, "cell": {"a": 7.994, "c": 6.478}, "sites": [["Cs", "2a", 0.75, 0.25, 0], ["Cs", "2c", 0.25, 0.25, 0.0618], ["Ti", "4e", 0, 0, 0.5], ["F", "8i", 0.25, 0.5047, 0.4389], ["F", "8j", 0.0369, 0.0369, 0.7848]], "relaxed_in": "r²SCAN+U (U = 1.4 eV on Ti)", "before_relaxation": {"source": "a measured one from the Crystallography Open Database", "space_group": "P4/nmm", "origin_choice": 2, "cell": {"a": 7.897, "c": 6.506}, "sites": [["Cs", "2a", 0.75, 0.25, 0], ["Cs", "2c", 0.25, 0.25, 0.0517], ["Ti", "4e", 0, 0, 0.5], ["F", "8i", 0.25, 0.5019, 0.453], ["F", "8j", 0.0295, 0.0295, 0.784]]}}, "values": {"formation_energy_eV_per_atom": -3.555, "energy_above_hull_meV_per_atom": 0, "band_gap_eV": 2.25, "gap_is_direct": true, "least_direct_gap_eV": 2.25, "density_g_per_cm3": 4.12, "volume_Å3_per_atom": 17.25, "magnetic_order": "antiferromagnetic", "kind_of_order_is_decided_in_this_method": true, "net_moment_μB_per_formula_unit": 0.0, "dimensions_of_bonding": 3, "is_polar": false, "nearest_neighbours_Å": {"Ti–F": 1.89, "Cs–F": 3.0}, "neighbours": {"Cs1": "12 F (8 at 3.18 and 4 at 3.45 Å) [4 more F at 4.13 Å]", "Cs2": "12 F (4 at 3.00, 4 at 3.18 and 4 at 3.39 Å)", "Ti": "6 F (2 at 1.89 and 4 at 2.04 Å) [TiF₆ octahedron]", "F1": "2 Ti at 2.04 Å (158° apart) and 2 Cs at 3.18 and 3.45 Å", "F2": "1 Ti at 1.89 Å and 4 Cs (1 at 3.00, 2 at 3.18 and 1 at 3.39 Å)"}, "shortest_distances_of_other_pairs_Å": {"Ti–Ti": 4.0}, "lowest_mixture_of_other_formulas": [{"formula": "Cs2TiF5", "space_group": "Pmmm", "share_of_atoms": 0.667, "formation_energy_eV_per_atom": -3.424, "structure_is_from": "Alexandria"}, {"formula": "TiF3", "space_group": "C2/c", "share_of_atoms": 0.333, "formation_energy_eV_per_atom": -3.682, "structure_is_from": "the Materials Project"}], "energy_above_that_mixture_meV_per_atom": -45}, "measured": ["Measured at an unlisted temperature: a = 7.897 Å and c = 6.506 Å (Sabatier et al., Materials Research Bulletin, 1982; COD 1008151). The relaxed volume is 2.0% larger. In the measured cell, the relaxed fractional coordinates put every atom within 0.10 Å of its measured place.", "Measured: volume 16.91 Å³/atom (diffraction)."], "notes_on_the_results": {"notes": ["Through its 6 F, Ti shares corners with 4 Ti (Ti–F–Ti 158°). That count leaves out Cs.", "Another structure of this formula, one built by analogy with a form of NaTiF₄, in space group P4/mmm, lies 11 meV per atom above the crystal.", "Occupations of the d shells' natural orbitals, out of 1 for each spin, with U = 1.4 eV on Ti: Ti, majority 0.99, 0.21, 0.14, 0.11, 0.10 and minority 0.19, 0.14, 0.10, 0.09, 0.07.", "The electrons with a U may settle in several states, and this is the lowest that a search found in this cell.", "The band gap is direct, at Z. The valence bands are as high at Γ, to within 0.01 eV."]}, "run_times": {"relaxation_and_ground_state": ["r²SCAN+U single point, 13 runs (24 atoms): from 9 s (3×3×3 k-mesh, spin-polarised, light settings) to 36 s (96 k-points, spin-polarised) on 4 vCPUs, summing to 4.7 min.", "r²SCAN+U single point, 11 runs (48 atoms, spin-polarised, light settings): from 13 s to 34 s (both of those: 18 k-points) on 16 vCPUs, summing to 3.4 min.", "r²SCAN+U search for the lowest filling of the orbitals, 2 runs (24 atoms, 8 k-points, spin-polarised, light settings): 23 s to 3.3 min each on 4 vCPUs.", "r²SCAN+U relaxation (24 atoms, 24 k-points, spin-polarised, 7 steps): 31 s on 4 vCPUs (AMD EPYC 9R45).", "r²SCAN+U single point with band energies, 2 runs (24 atoms, 96 k-points, spin-polarised): 56 s (bands at 8 k-points) and 68 s (bands at 35 k-points) on 4 vCPUs (Intel Xeon 6975P-C).", "Together these used 99 vCPU-minutes."]}}